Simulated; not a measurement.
{"formula": "YbAcON", "space_group": "Pca2_1", "property": "band gap", "method": {"name": "HSE06, without phonons or spin–orbit coupling, but for the values that name the coupling", "program": "dft", "known_error": "In our tests on two compounds of divalent ytterbium, HSE06's gap without spin–orbit coupling was 0.3 and 0.85 eV narrower than the measured one."}, "notes": ["The change that spin–orbit coupling makes to the gap is from HSE06 made self-consistent with it.", "HSE06 puts ytterbium's filled 4f levels too high, so a gap that starts from them is too narrow, and far too narrow with the coupling.", "The remaining notes are on the crystal's structure and ground state.", "r²SCAN binds trivalent Yb too weakly, by about 0.6 eV for each Yb atom beyond its usual error, and divalent YbCl₂ by 0.4, in our tests against measurement.", "r²SCAN puts ytterbium's filled 4f states too high, so the real gap may be much wider than r²SCAN's."], "structure": {"cell": {"a": 6.641, "b": 8.426, "c": 5.823}, "sites": [["Yb", "4a", 0.0777, 0.112, 0], ["Ac", "4a", 0.0587, 0.6421, 0.0045], ["O", "4a", 0.1032, 0.0961, 0.6206], ["N", "4a", 0.0652, 0.6424, 0.5512]], "relaxed_in": "r²SCAN", "starting_structure": "a calculated one from the Open Quantum Materials Database"}, "values": {"band_gap_eV": 0.85, "gap_type": "direct", "valence_top_at": "Γ", "conduction_bottom_at": "Γ", "least_direct_gap_eV": 0.85, "band_gap_with_spin_orbit_eV": 0.53, "least_direct_gap_with_spin_orbit_eV": 0.53}, "ground_state": {"method": "r²SCAN", "program": "dft", "energy_above_hull_meV_per_atom": 111, "band_gap_eV": 0.17, "band_gap_with_spin_orbit_eV": 0.0, "magnetic_order": "none"}, "notes_on_the_results": {"notes": ["The remaining notes are on the crystal's structure and ground state.", "One compound that might be among its lowest competing phases, YbAc₉ (structure by analogy, space group Amm2, with 20 atoms in its primitive cell), went uncalculated, so the energy above the hull may be too low.", "Spin–orbit coupling takes the ground state's density of states at the Fermi level from 0.00 to 1.39 per eV per atom."]}, "run_times": {"this_property": ["HSE06 single point with band energies, 4 runs (16 atoms): from 7.1 min (36 k-points, bands at 5 k-points) to 10 min (3×3×3 k-mesh, bands at 7 k-points) on 32 vCPUs (Intel Xeon), summing to 36 min.", "HSE06+SOC single point (16 atoms, 36 k-points): 5.1 h on 32 vCPUs (Intel Xeon).", "HSE06+SOC single point with band energies (16 atoms, 36 k-points, bands at 5 k-points): 61 min on 32 vCPUs (Intel Xeon).", "Together these used 216 vCPU-hours."]}}